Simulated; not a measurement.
{"formula": "Ag12Ga3Sn", "space_group": "P4/mmm", "property": "electric field gradients and quadrupole couplings", "method": {"name": "r²SCAN", "program": "dft", "known_error": "In our tests on 74 crystals, 83 quadrupole couplings of various elements lay typically 10% from the measured ones, and within 25% four times in five, though small ones can be far off."}, "notes": ["Spin–orbit coupling is left out, which can move the gradients at and beside Sn. In our tests it moved some heavy elements' by next to nothing, and Bi's in Bi₂Se₃ by over half.", "The remaining notes are on the crystal's structure and ground state.", "r²SCAN puts grey tin, the reference for Sn, about 0.1 eV per atom too far below white tin, the metal (against the real difference in Mehl et al., arXiv:2010.07168). So a metal's formation energy can be about 0.1 eV too high for each Sn atom, as our fit to measured intermetallics also finds, with a wide scatter. That changes its energy above the hull only where elemental Sn is a competing phase."], "caution": "Some of these results are doubtful; see the notes after them.", "values": {"sites": null}, "structure": {"cell": {"a": 4.133, "c": 16.342}, "sites": [["Ag", "1a", 0, 0, 0], ["Ag", "1b", 0, 0, 0.5], ["Ag", "2g", 0, 0, 0.2448], ["Ag", "4i", 0, 0.5, 0.1224], ["Ag", "4i", 0, 0.5, 0.3672], ["Ga", "1c", 0.5, 0.5, 0], ["Ga", "2h", 0.5, 0.5, 0.2459], ["Sn", "1d", 0.5, 0.5, 0.5]], "relaxed_in": "r²SCAN", "starting_structure": "a calculated one from the Alexandria database"}, "ground_state": {"method": "r²SCAN", "program": "dft", "energy_above_hull_meV_per_atom": 45, "magnetic_order": "none"}, "notes_on_the_results": {"notes": ["The gradients are for atoms at rest. Vzz is the tensor's principal value of largest size, in 10²¹ V/m², and η its asymmetry. C_Q is the size of eQVzz/h, for ⁶⁹Ga, which has spin 3/2 and Q = +171 mb (Stone, IAEA, INDC(NDS)-0833, 2021). A site's number counts its element's sites in the structure's order. None is given as a value, since a gradient at Ga didn't settle.", "The gradient at Ga1 didn't settle, since its Vzz of about +0.05 changes by 0.10 on a coarser mesh of k-points.", "The gradient at Ga2 didn't settle, since its Vzz of about −0.20 changes by 0.14 on a coarser mesh of k-points.", "Vzz at other sites: Ag1 −3.19, Ag2 −1.22, Ag3 −3.19, Ag4 −3.28, Ag5 −2.70, Sn +1.47. Vzz at Sn is unsure, since it changes much with the k-points.", "At another element's site that isn't called unsure, a coarser mesh of k-points may change the gradient by up to a quarter, or by 0.04 × 10²¹ V/m² where it is small."]}, "run_times": {"this_property": ["r²SCAN single point with electric field gradients (16 atoms, 676 k-points): 30 s on 16 vCPUs (Intel Xeon).", "r²SCAN single point with electric field gradients (16 atoms, 324 k-points): 69 s on 4 vCPUs (Intel Xeon).", "Together these used 13 vCPU-minutes."]}}